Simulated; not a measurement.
{"formula": "ZrIr2Zn", "space_group": "Fm-3m", "property": "plasma frequency and Fermi velocity", "method": {"name": "r²SCAN", "program": "The DFT code and BoltzTraP2 26.3.1", "known_error": "In our tests on 28 metals, its plasma frequencies missed the measured ones by 13% in the median and were mostly too high, most of all in the magnets Fe and FeSn, at 1.7 and 2.6 times the measured."}, "notes": ["BoltzTraP2 interpolated the bands from 680 irreducible k-points. The sums over the Fermi surface are at 300 K, without spin–orbit coupling. The plasma frequency is Drude's, unscreened. All electrons are taken to have one mean free path λ, which isn't calculated. Correlations that make electrons heavier are left out."], "values": {"plasma_frequency_eV": 2.12, "rms_fermi_velocity_1e5_m_per_s": 6.19, "resistivity_times_mean_free_path_1e-16_ohm_m2": 72.5}, "structure": {"cell": {"a": 6.302}, "sites": [["Zr", "4a", 0, 0, 0], ["Ir", "8c", 0.25, 0.25, 0.25], ["Zn", "4b", 0.5, 0.5, 0.5]], "relaxed_in": "r²SCAN", "starting_structure": "a calculated one from the Materials Project"}, "ground_state": {"method": "r²SCAN", "program": "dft", "energy_above_hull_meV_per_atom": 0, "magnetic_order": "none"}, "notes_on_the_results": {"notes": ["On their own k-mesh, these sums have 0.070 states per eV and atom at the Fermi level."]}, "run_times": {"this_property": ["r²SCAN single point with band energies, 7 runs (4 atoms, 9×9×9 k-mesh): from 7 s (bands at 56 k-points) to 17 s (bands at 320 k-points) on 4 vCPUs (AMD EPYC), summing to 80 s.", "BoltzTraP2, band interpolation and Boltzmann transport, 4 runs (4 atoms): from 6 s (4 bands, 56 irreducible k-points) to 17 s (5 bands, 680 irreducible k-points) on 4 vCPUs (AMD EPYC), summing to 39 s.", "Together these used 7.9 vCPU-minutes."]}}